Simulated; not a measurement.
{"formula": "K4AuBr3", "space_group": "Cmmm", "property": "spin–orbit splittings at the band edges", "method": {"name": "r²SCAN with spin–orbit coupling", "program": "dft", "known_error": "In our tests on 11 semiconductors with no atom heavier than tellurium, r²SCAN's split-off energies were typically 5% under the measured ones (in Carrier and Wei, arXiv:cond-mat/0403409), while its gaps are usually too narrow, and its spin splittings have had only one test against measurement (Sakano et al., arXiv:1205.3005)."}, "notes": ["The bands, and so the gap, were made self-consistent with spin–orbit coupling, with no atom moved.", "The crystal has an inversion, which with time reversal keeps every level twofold, so no band's spins are split.", "Coordinates of k are in the reciprocal axes of the conventional cell.", "The remaining notes are on the crystal's structure and ground state.", "In our tests on compounds of Rh, Ir, Pd, Pt or Au with oxygen or a halogen, the gap in r²SCAN+rVV10 was typically 30 to 50% narrower than HSE06's, which may itself be too wide.", "With spin–orbit coupling a gap in r²SCAN+rVV10 is usually too narrow, so it needn't be nearer the real one than the gap without."], "values": {"r²SCAN_gap_without_the_coupling_eV": 3.58, "r²SCAN_gap_with_the_coupling_eV": 3.47, "valence_top_at": "zone-boundary point k = (0, 0, 0.5)", "conduction_bottom_at": "zone-boundary point k = (0, 0, 0.5)", "valence_spin_splitting_meV": 0, "valence_spin_splitting_coefficient_α_eV_Å": 0, "conduction_spin_splitting_meV": 0, "conduction_spin_splitting_coefficient_α_eV_Å": 0}, "structure": {"cell": {"a": 9.296, "b": 13.107, "c": 4.617}, "sites": [["K", "4g", 0.2471, 0, 0], ["K", "4j", 0, 0.2488, 0.5], ["Au", "2c", 0.5, 0, 0.5], ["Br", "2d", 0, 0, 0.5], ["Br", "4e", 0.25, 0.25, 0]], "relaxed_in": "r²SCAN+rVV10", "starting_structure": "a calculated one from the Alexandria database"}, "ground_state": {"method": "r²SCAN+rVV10", "program": "dft", "energy_above_hull_meV_per_atom": 37, "magnetic_order": "none"}, "notes_on_the_results": {"notes": ["Without the coupling, neither edge is a threefold level that lies clear of the other bands, so no split-off energy is given."]}, "run_times": {"this_property": ["r²SCAN single point, 2 runs (8 atoms): 8 s (32 k-points) and 13 s (128 k-points) on 4 vCPUs (Intel Xeon).", "r²SCAN single point with band energies, 3 runs (8 atoms, 32 k-points): from 8 s (bands at 9 k-points) to 23 s (bands at 79 k-points) on 4 vCPUs (Intel Xeon), summing to 42 s.", "r²SCAN+SOC single point with band energies (8 atoms, 32 k-points, with a search for the band edges over many further k-points): 4 s on 16 vCPUs (AMD EPYC).", "Together these used 5.3 vCPU-minutes."]}}